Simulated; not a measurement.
{"formula": "NiMnO(BO3)", "space_group": "Pc", "property": "magnetic ground state among collinear orders", "method": {"name": "r²SCAN+U (U = 2.4 eV on Ni and 1.7 eV on Mn)", "program": "dft", "known_error": "On oxides and halides with a U in our tests, it told rightly whether a magnet has a net moment or is an antiferromagnet in 158 of 184, missed measured ordered moments by 0.3 μB on average, and gave an order to 10 of 11 that really have none. Its competing phases and elements may have used any of our builds. Put on one zero, their energies agreed within 0.13 meV per atom in nine of ten, but about one magnetic run in fifty ended in another state."}, "notes": ["The moments are spins alone, and a site's is that within a sphere whose radius is about 0.4 of its atom's shortest bond.", "A label such as Ni1 counts that element's sites, in the structure's order.", "In our tests on oxides, the gap in r²SCAN with a U missed measured ones by 0.5 eV on average, and was about as often too wide as too narrow."], "caution": "Some of these results are doubtful; see the notes after them.", "structure": {"cell": {"a": 3.145, "b": 9.246, "c": 9.207, "beta": 92.96}, "sites": [["Ni", "2a", 0, 0.0518, 0], ["Ni", "2a", 0.0139, 0.3165, 0.5122], ["Mn", "2a", 0.5036, 0.4465, 0.784], ["Mn", "2a", 0.5066, 0.1802, 0.2734], ["B", "2a", 0.0348, 0.3711, 0.0535], ["B", "2a", 0.5128, 0.1297, 0.7361], ["O", "2a", 0.0646, 0.4981, 0.1332], ["O", "2a", 0.0682, 0.2403, 0.1222], ["O", "2a", 0.4836, 0.1233, 0.8806], ["O", "2a", 0.5033, 0.3702, 0.3727], ["O", "2a", 0.5252, 0.2634, 0.6637], ["O", "2a", 0.5284, 0.0031, 0.6536], ["O", "2a", 0.9716, 0.3806, 0.9065], ["O", "2a", 0.9755, 0.135, 0.3966]], "relaxed_in": "r²SCAN+U (U = 2.4 eV on Ni and 1.7 eV on Mn)", "starting_structure": "a guess, made by putting other elements into another crystal's structure, and relaxing or resizing it with learned potentials"}, "values": {"magnetic_order": "antiferromagnetic", "kind_of_order_is_decided_in_this_method": true, "net_moment_μB_per_formula_unit": 0.0, "site_moments_μB": {"Ni1": [1.69, -1.69], "Ni2": [1.68, -1.68], "Mn1": [3.34, -3.34], "Mn2": [3.32, -3.32], "O2": [0.04, -0.04], "O3": [0.05, -0.05], "O4": [0.13, -0.13], "O5": [0.07, -0.07], "O6": [0.03, -0.03], "O7": [0.03, -0.03], "O8": [0.07, -0.07]}, "list_of_orders": [{"order": "the ground state's order (spins opposed in all of the Mn2–Ni2 pairs at 2.94 Å, all of the Mn1–Ni2 pairs at 3.11 Å and none of the Mn2–Ni1 pairs at 3.14 Å)", "energy_meV_per_magnetic_atom": -17.7}, {"order": "spins opposed in all of the Mn2–Ni2 pairs at 2.94 Å, none of the Mn1–Ni2 pairs at 3.11 Å and none of the Mn2–Ni1 pairs at 3.14 Å", "energy_meV_per_magnetic_atom": -17.5}, {"order": "Mn opposed to Ni (spins opposed in all of the Mn2–Ni2 pairs at 2.94 Å, all of the Mn1–Ni2 pairs at 3.11 Å and all of the Mn2–Ni1 pairs at 3.14 Å)", "energy_meV_per_magnetic_atom": -15.3}, {"order": "parallel spins", "energy_meV_per_magnetic_atom": 0}]}, "ground_state": {"method": "r²SCAN+U", "program": "dft", "energy_above_hull_meV_per_atom": 8}, "notes_on_the_results": {"notes": ["By their coarse meshes of k-points, the list's energies can be several meV off.", "Spins are opposed in all of the Mn2–Ni2 pairs at 2.93 Å and in all at 3.03 Å.", "This is the lowest state found from 58 collinear starts. The list's distances and energies, per Ni or Mn atom, are from rougher runs with fewer k-points, on the structure relaxed from parallel spins. With the two compared states relaxed and with the full k-points, this state lies 19.1 meV per Ni or Mn atom below parallel spins. The list leaves out further states, from −14.6 up.", "The electrons with a U may settle in several states, and this is the lowest that a search found in this cell."]}}